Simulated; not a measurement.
{"formula": "Dy2O3", "space_group": "Ia-3", "property": "a dopant's or impurity's charge states, levels and formation energy", "of": {"defect": "interstitial Zn"}, "series": ["Guests between the atoms in Dy2O3 (Ia-3)", "Zn between the atoms in different crystals"], "results": {"r²SCAN": {"method": {"name": "r²SCAN supercell at one k-point, searched from several starting structures in PBEsol, corrected for its size, and set against HSE06's band edges, with the energies of the states that are stable or nearly so from a larger supercell of 160 atoms", "program": "VASP 6.6.1 for the supercells and the alignment of the band edges, and our DFT code for the host's permittivities, gap in HSE06 and competing phases, with our own scripts for the search, the relaxations and the size correction", "known_error": "As it's run here, against 10 measured levels of interstitials (all in Si or Ge), this method was 0.08 eV off on average, or 7% of the gap (18% at worst), where guessing mid-gap is 27% off. Any that it didn't find in the gap (2) count as at its edge. That passed our mark. The tests of the method as it's run here weren't blind: the calculation, and our rules for which values count, were refined after results on those cases had been seen, though nothing was fitted to them. Formation energies were checked only for 8 interstitial 3d metals in Si, and were 0.43 eV (16%) from measured ones on average, and mostly too low.", "formation_energies": "They are VASP's, all lowered by 0.15 eV, which is our DFT code's difference from it on single points at a charge of +2, each with its own elements. That is because VASP's PAW files here are lighter. For these runs in our DFT code, VASP's structures were stretched evenly by 0.67% in length, to its own lattice for this crystal. At a charge of −2 the shifted energy still lies about 0.25 eV above our DFT code's."}, "values": {"host_band_gap_in_HSE06_eV": 5.45, "stable_charges": [2, 0, -1, -2], "transition_levels": [{"charges": "+2/0", "above_valence_band_eV": 4.18, "below_conduction_band_eV": 1.27}, {"charges": "0/-1", "above_valence_band_eV": 4.82, "below_conduction_band_eV": 0.63}, {"charges": "-1/-2", "above_valence_band_eV": 5.26, "below_conduction_band_eV": 0.2}], "formation_energy_with_fermi_level_at_valence_band_top_eV": {"+2": -3.92, "+1": 0.53, "0": 4.44, "-1": 9.26, "-2": 14.52}, "formation_energy_with_fermi_level_in_mid_gap_eV": 1.53, "growth_for_these_energies": {"favours_the_defect": "most", "chemical_potentials_from_elements_at_0_K_eV": {"Zn": 0.0}, "in_equilibrium_with": ["elemental Zn"]}, "unpaired_electrons": {"+2": 0, "0": 0, "-1": 1, "-2": 0}, "capture_of_a_carrier": {"charge_before": 0, "captures": "hole", "zero_phonon_line_eV": 3.91, "relaxation_energy_eV": 1.26, "mean_phonon_energy_meV": 50, "huang_rhys_factor": 24.9, "classical_barrier_to_nonradiative_capture_eV": 1.4, "emission_peak_if_radiative_eV": 2.65, "emission_width_at_300_K_eV": 0.68}}, "bader_charges": {"method": "Bader's partition of r²SCAN's density in our DFT code, on VASP's structures and spins, in units of e. They are usually much smaller than formal charges. For these runs in our DFT code, VASP's structures were stretched evenly by 0.67% in length, to its own lattice for this crystal.", "by_the_cell's_charge": {"+2": {"guest": 1.15, "nearest_neighbours": [{"element": "O", "count": 4, "mean_charge": -1.39, "in_the_perfect_crystal": -1.44}]}, "0": {"guest": 0.13, "nearest_neighbours": [{"element": "O", "count": 2, "mean_charge": -1.4, "in_the_perfect_crystal": -1.44}]}, "−1": {"guest": -0.36, "nearest_neighbours": [{"element": "O", "count": 2, "mean_charge": -1.39, "in_the_perfect_crystal": -1.44}]}, "−2": {"guest": -0.7, "nearest_neighbours": [{"element": "O", "count": 2, "mean_charge": -1.39, "in_the_perfect_crystal": -1.44}]}}}, "second_code": {"method": "Our DFT code repeated the stable states in r²SCAN as single points on VASP's structures and spins, with its own PAW files and its own energies of the elements. It then searched each for a lower electronic state, with the spin free and the atoms held. The structures, the band edges, any change in a larger supercell and any hydrogen-like estimate are taken from the first calculation, so those aren't checked. For these runs in our DFT code, VASP's structures were stretched evenly by 0.67% in length, to its own lattice for this crystal.", "levels_above_valence_band": {"(+2/0)": {"VASP_eV": 4.18, "dft_eV": 4.14, "difference_as_percent_of_the_gap": -0.8}, "(0/−1)": {"VASP_eV": 4.82, "dft_eV": 4.75, "difference_as_percent_of_the_gap": -1.2}, "(−1/−2)": {"VASP_eV": 5.26, "dft_eV": 5.16, "difference_as_percent_of_the_gap": -1.8}}, "formation_energy_from_the_elements_in_mid_gap": {"VASP_eV": 1.69, "dft_eV": 1.53, "difference_as_percent": -9.2}, "search_by_charge": {"+2": "It found no state more than 0.05 eV lower.", "0": "It found no state more than 0.05 eV lower.", "−1": "It found no state more than 0.05 eV lower.", "−2": "It found no state more than 0.05 eV lower."}}, "g0w0": {"method": "Our DFT code ran G₀W₀ from r²SCAN, without spin–orbit coupling, on the host's own cell, with a k-mesh of 2×2×2, and on the defect's closed shells, with the supercell's 80 sites and one k-point. A closed shell's quasiparticle gives the level with the atoms held, and our own code corrects that for the cell's size, taking its charge as a point. VASP's energy of the relaxation that follows is added where an electron leaves, and subtracted where one arrives. A level that takes several electrons at once is the mean of its steps. These levels weren't converged in the cell's size or checked against measurements, and a d or f level can depend strongly on the functional from which G₀W₀ starts.", "host's_gap_eV": 5.9, "levels": {"(+2/0)": {"r²SCAN's_level_as_percent_of_HSE06's_gap": 77, "G₀W₀'s_level_above_its_valence_band_eV": 4.41, "as_percent_of_its_gap": 75, "steps": [{"from_charge": 2, "to_charge": 1, "G₀W₀'s_level_with_the_atoms_held_eV": 5.57, "r²SCAN's_relaxation_energy_eV": 0.87, "change_in_a_larger_supercell_eV": 0.02}, {"from_charge": 0, "to_charge": 1, "G₀W₀'s_level_with_the_atoms_held_eV": 2.86, "r²SCAN's_relaxation_energy_eV": 1.25, "change_in_a_larger_supercell_eV": -0.02}]}, "(0/−1)": {"r²SCAN's_level_as_percent_of_HSE06's_gap": 88, "G₀W₀'s_level_above_its_valence_band_eV": 5.1, "as_percent_of_its_gap": 86, "steps": [{"from_charge": 0, "to_charge": -1, "G₀W₀'s_level_with_the_atoms_held_eV": 6.15, "r²SCAN's_relaxation_energy_eV": 1.03, "change_in_a_larger_supercell_eV": -0.02}]}, "(−1/−2)": {"r²SCAN's_level_as_percent_of_HSE06's_gap": 96, "G₀W₀'s_level_above_its_valence_band_eV": 5.45, "as_percent_of_its_gap": 92, "steps": [{"from_charge": -2, "to_charge": -1, "G₀W₀'s_level_with_the_atoms_held_eV": 4.66, "r²SCAN's_relaxation_energy_eV": 0.78, "change_in_a_larger_supercell_eV": 0.01}]}}}}, "HSE06": {"method": {"name": "HSE06 supercell at one k-point, with the atoms relaxed from where r²SCAN left them after a search in PBEsol, and corrected for its size, with r²SCAN's changes of energy in a larger supercell of 160 atoms", "program": "Our DFT code, after the semilocal runs in VASP 6.6.1, with our own scripts for the search, the relaxations and the size correction", "known_error": "As it's run here, against 9 measured levels of interstitials (all in Si or Ge), this method was 0.13 eV off on average, or 12% of the gap (28% at worst), where guessing mid-gap is 26% off. Any that it didn't find in the gap (2) count as at its edge. That missed our pass mark, since it lacked over a fifth of the levels. It gave no value for 1 more. The tests of the method as it's run here weren't blind: the calculation, and our rules for which values count, were refined after results on those cases had been seen, though nothing was fitted to them."}, "values": {"host_band_gap_eV": 5.46, "stable_charges": [2, 0, -1, -2], "transition_levels": [{"charges": "+2/0", "above_valence_band_eV": 4.28, "below_conduction_band_eV": 1.18}, {"charges": "0/-1", "above_valence_band_eV": 4.82, "below_conduction_band_eV": 0.64}, {"charges": "-1/-2", "above_valence_band_eV": 5.23, "below_conduction_band_eV": 0.23}]}}, "DD-RSH-CAM": {"method": {"name": "DD-RSH-CAM supercell at one k-point, with the atoms relaxed from where r²SCAN left them after a search in PBEsol, and corrected for its size, with r²SCAN's changes of energy in a larger supercell of 160 atoms", "program": "Our DFT code, after the semilocal runs in VASP 6.6.1, with our own scripts for the search, the relaxations and the size correction", "known_error": "As it's run here, against 9 measured levels of interstitials (all in Si or Ge), this method was 0.23 eV off on average, or 20% of the gap (54% at worst), and mostly too high, where guessing mid-gap is 26% off. Any that it didn't find in the gap (2) count as at its edge. That missed our pass mark, since it lacked over a fifth of the levels. It gave no value for 1 more. The tests of the method as it's run here weren't blind: the calculation, and our rules for which values count, were refined after results on those cases had been seen, though nothing was fitted to them."}, "values": {"host_band_gap_eV": 6.73, "stable_charges": [2, 0, -1, -2], "transition_levels": [{"charges": "+2/0", "above_valence_band_eV": 5.39, "below_conduction_band_eV": 1.34}, {"charges": "0/-1", "above_valence_band_eV": 5.79, "below_conduction_band_eV": 0.93}, {"charges": "-1/-2", "above_valence_band_eV": 6.29, "below_conduction_band_eV": 0.44}]}}}, "agreement": "The functionals r²SCAN, HSE06 and DD-RSH-CAM agree that this defect can turn positive (a donor level) or negative (an acceptor level), and that it is stable at a charge of +2, 0, −1 and −2. A level counts here however deep it is, and needn't dope the crystal. Of the levels that can be compared, (−1/−2) differs most: r²SCAN, HSE06 and DD-RSH-CAM put it 97%, 96% and 93% of the way up their gaps, and differ by 4% of the gap. These results aren't independent: the hybrids start from r²SCAN's structures and spins, or from each other's, and try no other charge, and r²SCAN takes HSE06's band edges.", "formation_energy_from_the_elements_in_mid_gap": {"about": "The guest comes from its element at 0 K, and any atom that it replaces returns to its own, so no compound limits their chemical potentials. The Fermi level is in the middle of HSE06's gap, and each method has its own lowest charge there. The elements have r²SCAN's structures and magnetic orders in each method, but for weak moments and moves worth under 0.05 eV, and any change that r²SCAN found in a larger supercell is added in each. Unless it's noted otherwise, the r²SCAN and rev-vdW-DF2 values are VASP's, shifted by our DFT code's difference from it on single points in r²SCAN. The HSE06 value comes from the same code and supercells as its levels, with no dispersion forces. The rev-vdW-DF2 value comes from single points in VASP on r²SCAN's structures and spins, at each charge within 0.5 eV of the lowest in r²SCAN. HSE06's and rev-vdW-DF2's formation energies haven't been checked against measurements.", "r²SCAN": {"program": "VASP, shifted towards our DFT code", "charge": 2, "energy_eV": 1.53}, "HSE06": {"no_value": "It isn't settled in this method."}, "rev-vdW-DF2": {"program": "VASP, shifted towards our DFT code", "charge": 2, "energy_eV": 1.75}, "agreement": {"on_the_sign": "they agree", "spread_eV": 0.22, "spread_as_percent_of_the_mean_size": 13}}, "explaining_quantities": {"about": "These are for the first supercell, and the charges that came out stable, except those whose energy is only an estimate. Each functional relaxes from the last one's structure, and stops once it's predicted to gain under 8 meV more (16 in r²SCAN, after its first step), so distances may be a few hundredths of an Å off its own minimum, or still the last one's. One k-point can split bonds that should be equal, by as much as 6% for a soft centre in a narrow gap, and so a splitting of that size doesn't show a real distortion. A guest's move off its site may be false too. Orbitals are Kohn–Sham ones at the supercell's one k-point, which misses the band edges, and count from that functional's own valence-band top with no correction for the cell's charge, so they aren't transition levels. The nearest atoms needn't all be bonded.", "host_band_edges_on_r²SCAN's_structure_with_the_mean_potentials_aligned": {"r²SCAN": {"valence_band_top_eV": 0.0, "conduction_band_bottom_eV": 4.52}, "HSE06": {"valence_band_top_eV": -0.75, "conduction_band_bottom_eV": 4.7}}, "host_static_permittivity_in_r²SCAN_principal_values": [12.7, 12.7, 12.7], "r²SCAN": {"moments_and_shares": "within VASP's atomic spheres", "by_charge": {"+2": {"no_atom_moved_in_this_functional": true, "nearest_atoms_Å": {"O": [1.91, 1.91, 2.07, 2.07]}, "largest_move_of_a_host_atom_Å": 0.28, "the_cell's_moment_μB": 0, "highest_filled_orbital": {"eV": -0.11, "percent_on_the_guest": 0}, "lowest_empty_orbital": {"eV": 4.61, "percent_on_the_guest": 8}}, "0": {"nearest_atoms_Å": {"O": [1.95, 1.97, 2.61], "Dy": [2.69]}, "largest_move_of_a_host_atom_Å": 0.47, "the_cell's_moment_μB": 0, "highest_filled_orbital": {"eV": 2.61, "percent_on_the_guest": 29}, "lowest_empty_orbital": {"eV": 4.67, "percent_on_the_guest": 16}}, "-1": {"nearest_atoms_Å": {"O": [2.05, 2.06], "Dy": [2.56, 2.65]}, "largest_move_of_a_host_atom_Å": 2.19, "the_cell's_moment_μB": 1, "moment_on_the_guest_μB": 0.16, "highest_filled_orbital": {"eV": 3.5, "percent_on_the_guest": 22}, "lowest_empty_orbital": {"eV": 4.48, "percent_on_the_guest": 18}}, "-2": {"nearest_atoms_Å": {"O": [2.07, 2.08], "Dy": [2.58, 2.61]}, "largest_move_of_a_host_atom_Å": 2.22, "the_cell's_moment_μB": 0, "highest_filled_orbital": {"eV": 3.78, "percent_on_the_guest": 19}, "lowest_empty_orbital": {"eV": 4.77, "percent_on_the_guest": 10}}}}, "HSE06": {"moments_and_shares": "Hirshfeld's and Voronoi's, in our DFT code", "by_charge": {"+2": {"nearest_atoms_Å": {"O": [1.9, 1.9, 2.06, 2.06]}, "largest_move_of_a_host_atom_Å": 0.29, "the_cell's_moment_μB": 0, "highest_filled_orbital": {"eV": -0.12, "percent_on_the_guest": 0}, "lowest_empty_orbital": {"eV": 5.6, "percent_on_the_guest": 4}}, "0": {"nearest_atoms_Å": {"O": [1.94, 1.95, 2.6], "Dy": [2.71]}, "largest_move_of_a_host_atom_Å": 0.47, "the_cell's_moment_μB": 0, "highest_filled_orbital": {"eV": 3.11, "percent_on_the_guest": 37}, "lowest_empty_orbital": {"eV": 5.66, "percent_on_the_guest": 21}}, "-1": {"nearest_atoms_Å": {"O": [2.04, 2.04], "Dy": [2.56, 2.66]}, "largest_move_of_a_host_atom_Å": 2.18, "the_cell's_moment_μB": 1, "moment_on_the_guest_μB": 0.25, "highest_filled_orbital": {"eV": 4.05, "percent_on_the_guest": 32}, "lowest_empty_orbital": {"eV": 5.43, "percent_on_the_guest": 26}}, "-2": {"nearest_atoms_Å": {"O": [2.06, 2.06], "Dy": [2.58, 2.62]}, "largest_move_of_a_host_atom_Å": 2.21, "the_cell's_moment_μB": 0, "highest_filled_orbital": {"eV": 4.33, "percent_on_the_guest": 29}, "lowest_empty_orbital": {"eV": 5.76, "percent_on_the_guest": 15}}}}, "DD-RSH-CAM": {"moments_and_shares": "Hirshfeld's and Voronoi's, in our DFT code", "by_charge": {"+2": {"nearest_atoms_Å": {"O": [1.9, 1.9, 2.04, 2.04]}, "largest_move_of_a_host_atom_Å": 0.3, "the_cell's_moment_μB": 0, "highest_filled_orbital": {"eV": -0.12, "percent_on_the_guest": 0}, "lowest_empty_orbital": {"eV": 6.94, "percent_on_the_guest": 3}}, "0": {"nearest_atoms_Å": {"O": [1.93, 1.94, 2.58], "Dy": [2.72]}, "largest_move_of_a_host_atom_Å": 0.48, "the_cell's_moment_μB": 0, "highest_filled_orbital": {"eV": 3.7, "percent_on_the_guest": 39}, "lowest_empty_orbital": {"eV": 7.05, "percent_on_the_guest": 18}}, "-1": {"nearest_atoms_Å": {"O": [2.02, 2.03], "Dy": [2.56, 2.68]}, "largest_move_of_a_host_atom_Å": 2.18, "the_cell's_moment_μB": 1, "moment_on_the_guest_μB": 0.26, "highest_filled_orbital": {"eV": 4.64, "percent_on_the_guest": 32}, "lowest_empty_orbital": {"eV": 6.88, "percent_on_the_guest": 25}}, "-2": {"nearest_atoms_Å": {"O": [2.04, 2.05], "Dy": [2.58, 2.64]}, "largest_move_of_a_host_atom_Å": 2.21, "the_cell's_moment_μB": 0, "highest_filled_orbital": {"eV": 4.96, "percent_on_the_guest": 30}, "lowest_empty_orbital": {"eV": 7.13, "percent_on_the_guest": 15}}}}}, "structure": {"host": {"relaxed_in": "r²SCAN", "relaxed_by": "VASP 6.6.1", "cell": {"a": 10.599}, "sites": [["Dy", "8a", 0, 0, 0], ["Dy", "24d", 0.2823, 0, 0.25], ["O", "48e", 0.0986, 0.1412, 0.6295]], "starting_structure": "a calculated one from the Materials Project"}, "defect_in_r²SCAN": {"supercell_vectors_Å": [[0.0, 0.0, -10.599], [0.0, 10.599, 0.0], [10.599, 0.0, 0.0]], "the_16_nearest_atoms_from_the_guest_by_charge_Å": {"+2": [["O", 1.15, -1.03, -1.13], ["O", 1.14, 1.03, 1.13], ["O", -1.07, 1.32, -1.18], ["O", -1.08, -1.32, 1.18], ["Dy", -2.69, 0.0, 0.01], ["O", -1.73, -1.4, -1.58], ["O", -1.74, 1.4, 1.58], ["Dy", -0.24, -2.81, -0.38], ["Dy", -0.24, 2.81, 0.38], ["Dy", -0.27, -0.08, -2.83], ["Dy", -0.27, 0.09, 2.84], ["Dy", 2.92, 0.0, 0.0], ["O", 0.8, -3.82, 1.28], ["O", 0.8, 3.82, -1.27], ["O", 1.25, -1.33, 3.7], ["O", 1.26, 1.34, -3.7]], "0": [["O", 0.6, 1.51, 1.09], ["O", -1.44, -0.81, 1.06], ["O", -1.61, 1.4, -1.5], ["Dy", -0.06, -2.61, -0.65], ["Dy", 2.61, 0.34, -0.66], ["Dy", -0.2, 0.14, 2.73], ["Dy", -0.05, 0.05, -2.84], ["O", 1.71, -1.25, -1.89], ["Dy", -0.1, 2.89, -0.56], ["O", 1.27, 1.75, -2.01], ["O", -1.5, -1.52, -2.04], ["Dy", -2.9, -0.21, -0.55], ["O", 1.23, -1.51, 3.29], ["O", 1.24, -3.58, 0.91], ["O", 3.68, -1.2, 0.5], ["Dy", 2.13, 2.77, 2.13]], "-1": [["O", -0.73, 1.29, 1.42], ["O", -0.75, -1.34, 1.37], ["Dy", -2.49, 0.01, 0.57], ["Dy", 0.96, 0.11, -2.47], ["Dy", 0.81, -2.61, 0.17], ["O", 1.95, 1.75, -1.02], ["Dy", 0.64, -0.1, 2.85], ["Dy", 0.82, 2.76, 0.67], ["O", 2.32, -1.31, -1.31], ["O", 2.01, -1.56, 1.69], ["Dy", 3.04, 0.09, 0.35], ["O", 2.24, 1.44, 1.98], ["O", -3.08, 1.46, -1.22], ["Dy", -1.89, -2.21, -2.29], ["O", -0.66, 1.47, -3.38], ["O", -3.46, -1.44, -0.86]], "-2": [["O", -0.83, 1.28, 1.4], ["O", -0.8, -1.36, 1.35], ["Dy", -2.52, -0.01, 0.51], ["Dy", 0.91, 0.12, -2.44], ["Dy", 0.75, -2.56, 0.11], ["Dy", 0.62, -0.12, 2.75], ["Dy", 0.79, 2.68, 0.62], ["O", 1.95, 1.81, -1.08], ["Dy", 2.96, 0.07, 0.31], ["O", 2.31, -1.32, -1.39], ["O", 2.0, -1.64, 1.67], ["O", 2.25, 1.43, 1.98], ["O", -3.13, 1.46, -1.27], ["Dy", -1.9, -2.2, -2.32], ["O", -0.7, 1.47, -3.43], ["O", -0.26, -1.42, -3.63]]}}}, "notes": {"on all the methods": ["Charges from +2 to −2 were calculated, in a supercell of 80 atoms whose images lie 10.6 Å apart. There, at one mean-value k-point, away from Γ, VASP relaxed 79 defect structures with PBEsol, and then, with r²SCAN, the best at each charge that the defect held. A relaxation stops, often at its first step in the second functional, once it is predicted to gain under 4 meV more in the first or 8 meV in the second (16 after its first step), and that gain is counted. One that runs out of steps may have up to 50 meV left. The size correction (after Kumagai and Oba) uses a static permittivity of 12.7. Of the structures in PBEsol, 52 began from random places, at charges of +2, +1, 0, −1 and −2. Where PBEsol left other forms near the best there, the lowest few were relaxed in r²SCAN too. Last, three in PBEsol began from the best structure of a nearby charge. That stage, with its finds carried to nearby charges, lowered the first supercell's own state by 0.10 eV at +1, 0.13 eV at 0, 0.19 eV at −1 and 0.27 eV at −2. Since the first supercell's size can decide between close structures, one more of them, at a charge of 0, was relaxed in r²SCAN in a larger one too. No clearly lower state came of that.", "Only its likeliest places and some random ones were calculated, so a lower one may have been missed.", "A guest that takes a host atom's site, and leaves that atom between the others, can count as this defect too, but the search often misses such forms. The values aren't compared with those of the two as separate defects, which may cost less.", "Only the nearest neighbours are listed, so longer bonds may be left out.", "Every value leaves out spin–orbit coupling, which in r²SCAN narrows the host's gap by 0.02 eV (0%).", "The host was relaxed with its symmetry kept. On a coarser k-mesh that both codes took, VASP's gap with the supercell's PAW files differs from our DFT code's in HSE06 by +0.041 eV (+0.7%), and in DD-RSH-CAM by +0.044 eV (+0.7%). The conduction-band bottom is set by our DFT code's gap, so depths below it from VASP's cells would change by as much against VASP's own.", "DD-RSH-CAM's share of exact exchange comes from the electronic permittivity in r²SCAN, and wasn't made self-consistent. Fitted to the screening in the random-phase approximation on r²SCAN's bands, its inverse range is 1.41 Å⁻¹.", "The search can still miss a lower structure. In 91 settled defects of a random sample, twelve further random starting structures at each charge that they held lowered the least energy at some Fermi level by over 0.1 eV in 11, in r²SCAN's first supercell. The median of those falls was 0.4 eV (17% of the gap), and the largest 1.9 eV. Counting unstable charges too, 27 of 424 states fell by over 0.1 eV. This record's values include no such further random structures.", "Our DFT code ran the hybrids, and any G₀W₀, on VASP's lattice, where its own r²SCAN has this crystal under a pressure of 3.3 GPa. ", "At a charge of +1, 0, −1 and −2, the stage with random starts replaced the search's earlier state, for a gain of under 0.5 eV. That earlier state may not have gone on to any larger supercell or hybrid, where it could be the lower. ", "To scale any error here, 0.1 eV is 1.8% of this crystal's gap in HSE06. The tests and other runs of ours that the methods' notes cite mostly used earlier builds of the programs."], "on r²SCAN": ["Aligned by the mean electrostatic potential, HSE06's valence-band top lies 0.75 eV below r²SCAN's, and its conduction-band bottom 0.18 eV above r²SCAN's, whose gap is 4.52 eV with the supercell's settings. The 4f electrons of Dy are held in the core, so any band edge, level or trapping that they would bring is left out. Unless it is said below, a deep level stays put while those edges move, so its depth changes by that edge's shift.", "With r²SCAN, VASP also relaxed the states that are stable or nearly so in a larger supercell, of 160 atoms whose images lie 15.0 Å apart, and corrected them likewise. That changed their energies by −0.01 eV at +2, +0.01 eV at +1, −0.01 eV at 0, −0.03 eV at −1 and −0.02 eV at −2. The results include those changes, while the structures and the relaxation that follows a capture are the first cell's. Any other charge takes the change of the nearest one that was repeated. Counting from the valence-band top, the first cell alone gave (+2/0) at 4.18 eV; (0/−1) at 4.85 eV; (−1/−2) at 5.24 eV.", "The level (+2/0) takes more than one electron at once (negative U), and there the charge +1 lies 0.27 eV higher.", "At a charge of +2, it has 4 O at 1.91 to 2.07 Å. At a charge of 0, it has 2 O at 1.96 Å. At a charge of −1, with one unpaired electron and 54% of the atoms' spin on one Zn and two Dy, it has 2 O at 2.06 Å, and one O atom has moved 2.2 Å off its site. At a charge of −2, it has 2 O at 2.08 Å, and one O atom has moved 2.2 Å off its site.", "At a charge of 0 the defect can capture a hole from the valence-band top, which frees 3.91 eV. The atoms then move, by 4.7 amu^½ Å in mass-weighted distance, and give 1.26 eV to phonons, so the emission peaks at 2.65 eV. Of that relaxation, 0.32 eV is the correction for the cell's size, mostly for the ions' polarisation beyond it. The motion and its forces are only those within the cell. By the forces that set off that motion, the phonons' mean energy is 50 meV, and so the Huang–Rhys factor is 25. That makes the band 0.59 eV wide at half its height in the cold, and 0.68 eV at 300 K. The two states' parabolas cross 1.4 eV up, which is the classical barrier to capture without light. Any error in HSE06's gap passes into these energies. This capture is at the level (+1/0), 3.91 eV above the valence-band top and 1.54 eV below the conduction-band bottom. That isn't among the levels above, since the state at a charge of +1 misses being stable by 0.27 eV where it comes nearest. In that state, with one unpaired electron and 42% of the atoms' spin on one Zn and one O, it has 3 O at 1.92 to 2.16 Å. Stiff modes rule the phonons' mean energy, so the Huang–Rhys factor is a lower bound. The hole is taken from its band's edge, though by this method it first traps itself in this crystal, by 0.48 eV, which would lower the zero-phonon line by as much. In our tests of an earlier version of this method in GaN, emission peaks were 0.15 to 0.9 eV too low, or 4 to 26% of its gap.", "That near the conduction-band bottom, and at so high a charge, (−1/−2) may not lie in the gap at all, given the error of the correction for the cell's size.", "With the Fermi level less than 1.96 eV above the valence-band top its energy is below zero, so it would form until it had pushed the Fermi level back.", "HSE06 often makes so wide a gap too narrow, by a few tenths of an eV or, in the widest, by over 2 eV, so levels may lie further from one edge or both than is given, and one just inside the true gap may be missed. The edges' error also passes into the formation energies of charged states, and of those with a shallow or localised carrier.", "The chemical potentials rest on energies at 0 K in r²SCAN, by our DFT code, of the elements, the host and any competing phases, each relaxed within its symmetry and searched for lower magnetic states in small cells. Those phases were picked from lists of known and predicted crystals by earlier calculations and learned potentials' estimates, so one may have been missed. Unmeasured cells that seem to be only the host with a little of the guest weren't counted.", "In our DFT code's runs too the 4f electrons of Dy were held in the core, which can put a potential that is counted from the metal some tenths of an eV off."], "on HSE06": ["Our DFT code then relaxed the perfect cell and six of the defect's structures in HSE06, on the same lattice. The perfect cell's atoms hardly moved. The valence-band top and the gap of 5.46 eV are HSE06's by our DFT code for the crystal's own cell, whose atoms were relaxed likewise, but on a k-mesh and with its symmetry kept. That widened the gap by 0.01 eV. The 4f electrons of Dy are held in the core, so any band edge, level or trapping that they would bring is left out.", "At each structure's end our DFT code searched for a lower electronic state, with the net spin free. The atoms were held in that search, so it can miss a state that is lower only once they have moved. For the states that count it found none more than 0.03 eV lower.", "With r²SCAN, VASP also relaxed the states that are stable or nearly so in a larger supercell, of 160 atoms whose images lie 15.0 Å apart, and corrected them likewise. That changed their energies by −0.01 eV at +2, +0.01 eV at +1, −0.01 eV at 0, −0.03 eV at −1 and −0.02 eV at −2. HSE06 wasn't run in that cell, and its energies at those charges are given the same changes. Any other charge takes the change of the nearest one that was repeated.", "As the Fermi level rises through the gap, the defect's charge goes from +2 to 0, then −1, then −2. (+2/0) lies 4.28 eV above the valence-band top and 1.18 eV below the conduction-band bottom. It takes more than one electron at once (negative U), and there the charge +1 lies 0.29 eV higher. (0/−1) lies 4.82 eV above the valence-band top and 0.64 eV below the conduction-band bottom. (−1/−2) lies 5.23 eV above the valence-band top and 0.23 eV below the conduction-band bottom.", "Counting from the valence-band top, the study from r²SCAN's energies, in HSE06's gap of 5.45 eV on r²SCAN's structure, has (+2/0) at 4.18 eV; (0/−1) at 4.82 eV; (−1/−2) at 5.26 eV.", "At a charge of +2, it has 4 O at 1.90 to 2.06 Å. At a charge of 0, it has 2 O at 1.94 Å. At a charge of −1, with one unpaired electron and 47% of the atoms' spin on one Zn and two Dy, it has 2 O at 2.04 Å, and one O atom has moved 2.2 Å off its site. At a charge of −2, it has 2 O at 2.06 Å, and one O atom has moved 2.2 Å off its site.", "The defect's own relaxation in HSE06 gained 0.01 eV at +2, 0.01 eV at +1, 0.01 eV at 0, 0.02 eV at −1 and 0.02 eV at −2.", "The following capture's numbers are only for information, and aren't settled, since one of its two states isn't counted as stable. At a charge of 0 the defect can capture a hole from the valence-band top, which frees 3.99 eV. The atoms then move, by 4.8 amu^½ Å in mass-weighted distance, and give 1.30 eV to phonons, so the emission peaks at 2.69 eV. Of that relaxation, 0.31 eV is the correction for the cell's size, mostly for the ions' polarisation beyond it. The motion and its forces are only those within the cell. By the forces that set off that motion, the phonons' mean energy is 50 meV, and so the Huang–Rhys factor is 26. That makes the band 0.60 eV wide at half its height in the cold, and 0.69 eV at 300 K. The two states' parabolas cross 1.4 eV up, which is the classical barrier to capture without light. Any error in HSE06's gap passes into these energies. This capture is at the level (+1/0), 3.99 eV above the valence-band top and 1.47 eV below the conduction-band bottom. That isn't among the levels above, since the state at a charge of +1 misses being stable by 0.29 eV where it comes nearest. In that state, with one unpaired electron and 30% of the atoms' spin on one Zn, it has 3 O at 1.91 to 2.14 Å.", "That near the conduction-band bottom, and at so high a charge, (−1/−2) may not lie in the gap at all, given the error of the correction for the cell's size.", "HSE06 often makes so wide a gap too narrow, by a few tenths of an eV or, in the widest, by over 2 eV, so levels may lie further from one edge or both than is given, and one just inside the true gap may be missed."], "on DD-RSH-CAM": ["Our DFT code then relaxed the perfect cell and six of the defect's structures in DD-RSH-CAM, on the same lattice. The perfect cell's atoms hardly moved. The valence-band top and the gap of 6.73 eV are DD-RSH-CAM's by our DFT code for the crystal's own cell, whose atoms were relaxed likewise, but on a k-mesh and with its symmetry kept. That narrowed the gap by 0.01 eV. The 4f electrons of Dy are held in the core, so any band edge, level or trapping that they would bring is left out. DD-RSH-CAM's share of exact exchange falls from 100% at short range to 25% at long range, which is the inverse of the crystal's electronic permittivity, and is half way between at 0.3 Å.", "At each structure's end our DFT code searched for a lower electronic state, with the net spin free. The atoms were held in that search, so it can miss a state that is lower only once they have moved. For the states that count it found none more than 0.03 eV lower.", "With r²SCAN, VASP also relaxed the states that are stable or nearly so in a larger supercell, of 160 atoms whose images lie 15.0 Å apart, and corrected them likewise. That changed their energies by −0.01 eV at +2, +0.01 eV at +1, −0.01 eV at 0, −0.03 eV at −1 and −0.02 eV at −2. DD-RSH-CAM wasn't run in that cell, and its energies at those charges are given the same changes. Any other charge takes the change of the nearest one that was repeated.", "As the Fermi level rises through the gap, the defect's charge goes from +2 to 0, then −1, then −2. (+2/0) lies 5.39 eV above the valence-band top and 1.34 eV below the conduction-band bottom. It takes more than one electron at once (negative U), and there the charge +1 lies 0.29 eV higher. (0/−1) lies 5.79 eV above the valence-band top and 0.93 eV below the conduction-band bottom. (−1/−2) lies 6.29 eV above the valence-band top and 0.44 eV below the conduction-band bottom.", "Counting from the valence-band top, the study from r²SCAN's energies, in HSE06's gap of 5.5 eV, has (+2/0) at 4.18 eV; (0/−1) at 4.82 eV; (−1/−2) at 5.26 eV. That puts (+2/0) 1.27 eV, (0/−1) 0.63 eV and (−1/−2) 0.20 eV below HSE06's conduction-band bottom.", "At a charge of +2, it has 4 O at 1.90 to 2.04 Å. At a charge of 0, it has 2 O at 1.93 Å. At a charge of −1, with one unpaired electron and 38% of the atoms' spin on one Zn and one Dy, it has 2 O at 2.03 Å, and one O atom has moved 2.2 Å off its site. At a charge of −2, it has 2 O at 2.05 Å, and one O atom has moved 2.2 Å off its site.", "The defect's own relaxation in DD-RSH-CAM gained 0.03 eV at +2, 0.04 eV at +1, 0.03 eV at 0, 0.03 eV at −1 and 0.03 eV at −2.", "The following capture's numbers are only for information, and aren't settled, since one of its two states isn't counted as stable. At a charge of 0 the defect can capture a hole from the valence-band top, which frees 5.09 eV. The atoms then move, by 4.9 amu^½ Å in mass-weighted distance, and give 1.38 eV to phonons, so the emission peaks at 3.72 eV. Of that relaxation, 0.33 eV is the correction for the cell's size, mostly for the ions' polarisation beyond it. The motion and its forces are only those within the cell. By the forces that set off that motion, the phonons' mean energy is 50 meV, and so the Huang–Rhys factor is 27. That makes the band 0.62 eV wide at half its height in the cold, and 0.72 eV at 300 K. The two states' parabolas cross 2.5 eV up, which is the classical barrier to capture without light. Any error in DD-RSH-CAM's gap passes into these energies. This capture is at the level (+1/0), 5.09 eV above the valence-band top and 1.63 eV below the conduction-band bottom. That isn't among the levels above, since the state at a charge of +1 misses being stable by 0.29 eV where it comes nearest. In that state, with one unpaired electron, it has 3 O at 1.90 to 2.09 Å.", "In our tests on oxides of Zn, Cd or main-group metals, DD-RSH-CAM's gap was usually wider than the measured one, in nine of them by 0.7 eV on average. So this gap may be too wide, and levels may lie nearer one edge or both than is given."]}, "run_times": ["HSE06 single point, with a search for lower states, in our DFT code, 2 runs (80 to 81 atoms): 390 to 653 s each on 8 vCPUs (AMD EPYC, Intel Xeon).", "HSE06 relaxation, with a search for lower states, in our DFT code, 8 runs (80 to 81 atoms): 262 to 2,044 s each on 8 vCPUs (AMD EPYC, Intel Xeon).", "HSE06 band edges of the host in our DFT code (40 atoms): 62 s on 16 vCPUs (AMD EPYC).", "HSE06 relaxation of the host's own cell in our DFT code (40 atoms): 125 s on 8 vCPUs (AMD EPYC).", "HSE06 band edges of the host in our DFT code (40 atoms): 200 s on 8 vCPUs (Intel Xeon).", "DD-RSH-CAM single point, with a search for lower states, in our DFT code, 2 runs (80 to 81 atoms): 574 to 948 s each on 8 vCPUs (AMD EPYC).", "DD-RSH-CAM relaxation, with a search for lower states, in our DFT code, 8 runs (80 to 81 atoms): 232 to 5,292 s each on 8 vCPUs (AMD EPYC, Intel Xeon).", "DD-RSH-CAM band edges of the host in our DFT code (40 atoms): 78 s on 16 vCPUs (AMD EPYC).", "DD-RSH-CAM relaxation of the host's own cell in our DFT code (40 atoms): 244 s on 8 vCPUs (AMD EPYC).", "DD-RSH-CAM band edges of the host in our DFT code (40 atoms): 572 s on 8 vCPUs (Intel Xeon).", "HSE06 single point of a reference in our DFT code (2 atoms): 28 s on 8 vCPUs (AMD EPYC).", "r²SCAN single point, with a search for lower states, in our DFT code, 5 runs (80 to 81 atoms): 59 to 227 s each on 8 vCPUs (AMD EPYC, Intel Xeon).", "r²SCAN single point of a reference in our DFT code (2 atoms): 6 s on 8 vCPUs (AMD EPYC).", "G₀W₀ of the host in our DFT code (40 atoms): 27 s on 16 vCPUs (Intel Xeon).", "G₀W₀ of a doped supercell in our DFT code, 3 runs (81 atoms): 174 to 455 s each on 16 vCPUs (AMD EPYC)."]}